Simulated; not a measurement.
{"formula": "NdNiO2", "space_group": "P4/mmm", "property": "magnetic moments under pressure", "method": {"name": "r²SCAN+U (U = 2.4 eV on Ni), from cells of slightly less and more volume with the shape and atoms relaxed, at 0 K", "program": "our DFT code", "known_error": "In our tests of r²SCAN on three strongly magnetic metals, the net moment's fall with pressure was within 12% of the measured one in two of them, but three times too small in YFe₂, and in 29 crystals whose d ln m/d ln V was 1 or more, another meta-GGA found no magnetic order in half, and typically differed by a factor of two in the rest; none of those tests used our PAW files with 4f in the core."}, "notes": ["The remaining notes are on the crystal's structure and ground state.", "Nd is calculated as trivalent, with its 4f electrons held in the core, so their moment and levels are left out. Its PAW file is pslibrary's, regenerated with an added f projector that was set by agreement with VASP.", "r²SCAN+U can choose the wrong magnetic order, or give one to a crystal that really has none."], "caution": "The crystal's structure or ground state is in some doubt; see the notes after the results.", "values": {"log_moment_slope_with_log_volume": 0.34, "hydrostatic_bulk_modulus_GPa": 161}, "structure": {"cell": {"a": 3.948, "c": 3.251}, "sites": [["Nd", "1a", 0, 0, 0], ["Ni", "1d", 0.5, 0.5, 0.5], ["O", "2e", 0, 0.5, 0.5]], "relaxed_in": "r²SCAN+U (U = 2.4 eV on Ni)", "starting_structure": "a measured one from the Crystallography Open Database"}, "ground_state": {"method": "r²SCAN+U", "program": "our DFT code", "energy_above_hull_meV_per_atom": 254, "magnetic_order_without_4f_moments": "antiferromagnetic"}, "notes_on_the_results": {"notes": ["With 2% less and more volume (steps of 0.02 in ln V), and the shape and atoms relaxed, in the same magnetic order, the pressure changes by +3.36 and −3.08 GPa, which is a bulk modulus of 161 GPa. Each 1% of volume changes a by 0.27% and c by 0.46%.", "The integral of the spin density's size, which is 0.35 μB per atom, changes by −0.67% when squeezed and by +0.69% when stretched, so d ln m/d ln V is 0.34.", "The remaining notes are on the crystal's structure and ground state.", "The lowest calculated mixture of competing phases rests on the fitted energy of Ni, with which that metal's compounds are usually off by 0.1 eV for each of its atoms, and seldom by over 0.3. Alloys and other metal-rich compounds of Ni are left out in r²SCAN+U, and one of them might lower the mixture.", "The crystal comes out as a metal with its U, which suits insulators: a U favours moments, and an order of charges or orbitals that would open a gap can be missed."]}, "run_times": {"this_property": ["Our DFT code, r²SCAN+U relaxation in a fixed cell, 5 runs (8 atoms, 882 k-points, spin-polarised, 1 step): 13 to 14 s each on 16 vCPUs (AMD EPYC), summing to 66 s."]}}